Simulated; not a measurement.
{"formula": "KTa(PO4)2", "space_group": "P-3", "property": "orbital make-up of the electronic states", "method": {"name": "r²SCAN, with Löwdin's projections of the states", "program": "our DFT code", "known_error": "In our tests on 61 crystals, our DFT code and VASP agreed within 0.05 eV on a centre and 1 point on a share nine times in ten, but another choice of orbitals often changes a share by 10 to 60% of itself, and typically moves a centre by 0.1 eV, or by 0.3 for an early metal's d and 0.7 for a metal's p."}, "notes": ["Our DFT code projects the states on free atoms' orbitals, made orthogonal by Löwdin's method, and our own script averages over energy, so counts and shares are approximate.", "A shell's centre is the mean energy of the middle 80% of its filled states, over all its element's atoms, and its marks are the means around their 10% and 90% points. Its count includes its share of the bonds, so a formally empty shell has one too.", "What a shell has below the lowest energy that is counted, as in the 2s bands of N, O and F, is left out, so its count can be short.", "Energies are from the valence-band top, and states are counted down to −12 eV, or −17 for K 3p. A shell may have gaps between its marks, so its centre is a mean and needn't be a level. Weight in a distant band can pull a mark far out, and the centre too.", "The shares of the highest filled and the lowest empty state are means over any states that are degenerate with them. Those within 0.3 eV can differ, since a flatter band nearby can outweigh that state.", "The rest of the states lies in shells that aren't named, such as most elements' outer s, or in no orbital, as between the atoms. Most metals' empty p shells aren't projected on, so their neighbours' counts and shares take in part of that weight.", "These states are calculated without spin–orbit coupling, which would split Ta 5d.", "The remaining notes are on the crystal's structure and ground state.", "In a wide-gap oxide of Ti, V, Nb, Ta, Mo or W, the gap in r²SCAN is typically 0 to 15% below the measured edge of absorption, by our tests."], "structure": {"cell": {"a": 5.023, "c": 8.233}, "sites": [["K", "1a", 0, 0, 0], ["Ta", "1b", 0, 0, 0.5], ["P", "2d", "1/3", "2/3", 0.2857], ["O", "2d", "1/3", "2/3", 0.1065], ["O", "6g", 0.0926, 0.3517, 0.36]], "relaxed_in": "r²SCAN", "starting_structure": "a calculated one from the Open Quantum Materials Database"}, "values": {"filled_shells": {"K 3p": {"electrons_per_atom": 6.0, "centre_eV": -10.71, "lower_mark_eV": -10.9, "upper_mark_eV": -10.6}, "Ta 5d": {"electrons_per_atom": 2.3, "centre_eV": -4.85, "lower_mark_eV": -8.4, "upper_mark_eV": -1.9}, "P 3p": {"electrons_per_atom": 1.1, "centre_eV": -4.96, "lower_mark_eV": -7.4, "upper_mark_eV": -1.5}, "O 2p": {"electrons_per_atom": 5.0, "centre_eV": -2.79, "lower_mark_eV": -6.8, "upper_mark_eV": -0.3}}, "shares_within_0.3_eV_of_the_valence_band_top_percent": {"O 2p": 96, "P 3p": 1, "Ta 5d": 1, "the rest": 2}, "shares_within_0.3_eV_of_the_conduction_band_bottom_percent": {"Ta 5d": 71, "O 2p": 17, "P 3p": 5, "the rest": 7}, "shares_of_the_highest_filled_state_percent": {"O 2p": 96, "P 3p": 1, "Ta 5d": 1, "the rest": 2}, "shares_of_the_lowest_empty_state_percent": {"Ta 5d": 71, "O 2p": 14, "P 3p": 6, "the rest": 8}}, "ground_state": {"method": "r²SCAN", "program": "our DFT code", "energy_above_hull_meV_per_atom": 0, "magnetic_order": "none"}, "notes_on_the_results": {"notes": ["The highest energy at which K 3p holds most of the states is −10.63 eV, and the next band begins 1.50 eV above that."]}, "run_times": {"this_property": ["Our DFT code, r²SCAN single point with density of states (12 atoms, 108 k-points, 1,183-point k-mesh for the density of states): 16 s on 16 vCPUs (Intel Xeon)."]}}